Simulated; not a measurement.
{"formula": "MgCo3Ru3P4", "space_group": "P-6m2", "property": "altermagnetism and spin splitting", "method": {"name": "r²SCAN", "program": "dft", "known_error": "Its classing of a given order agreed with a second analysis for all 137 antiferromagnets in our tests, so it is as sure as the calculated order and structure."}, "notes": ["The remaining notes are on the crystal's structure and ground state.", "r²SCAN puts the magnetic metals Cr, Fe and Co too low in energy beside many of their compounds, so one that has been made can seem unstable, most of all where that element is among its competing phases.", "r²SCAN can give a metal moments that are too large, or that the real one lacks, and can choose the wrong order."], "values": {"is_altermagnet": false, "largest_spin_moment_within_a_sphere_μB": 0.63}, "structure": {"cell": {"a": 6.953, "c": 3.264}, "sites": [["Mg", "1a", 0, 0, 0], ["Co", "3j", 0.5436, 0.4564, 0], ["Ru", "3k", 0.195, 0.805, 0.5], ["P", "1c", "1/3", "2/3", 0], ["P", "3k", 0.8095, 0.1905, 0.5]], "relaxed_in": "r²SCAN", "starting_structure": "a calculated one from the Open Quantum Materials Database"}, "ground_state": {"method": "r²SCAN", "program": "dft", "energy_above_hull_meV_per_atom": 19, "magnetic_order": "antiferromagnetic"}, "notes_on_the_results": {"notes": ["In the calculated order, spins are parallel out to 2.57 Å, and opposed in all of the Co–Co pairs at 3.26 Å and in all at 4.15 Å. The real crystal's pattern can be another.", "It isn't an altermagnet, since a translation takes one spin's atoms to the other's, which makes the two spins' bands the same at every k-point. None of the orders that were searched is one."]}}